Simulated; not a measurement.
{"formula": "GdZn3N3", "space_group": "P6_3/mmc", "property": "Mössbauer parameters", "of": {"nucleus": "155Gd"}, "method": {"name": "r²SCAN", "program": "dft", "known_error": "In our tests its isomer shifts missed 17 measured ones by 0.02 mm/s on average, of a range of 0.7."}, "notes": ["The parameters are for atoms at rest. Velocities are for the γ ray of 86.5 keV. The coupling is eQVzz, for the ground level's tabulated quadrupole moment Q of +1270 mb (Stone, IAEA, INDC(NDS)-0833, 2021).", "The isomer shift is against a source in SmPd₃, from the density at the nucleus by a straight line that is fitted to the measured shifts of 17 sites. Thirteen of those sites are in closely related silicides, and none is in an oxide. In our tests on three metals, Vzz was 0.4 to 1.6 times the measured one.", "Spin–orbit coupling is left out, which can move the gradients at and beside Gd. In our tests it moved some heavy elements' by next to nothing, and Bi's in Bi₂Se₃ by over half.", "The gradients are those of the magnetic state, whose order, uneven filling of the orbitals or slight distortion can give a site a gradient or an asymmetry that the structure's symmetry forbids.", "The remaining notes are on the crystal's structure and ground state.", "r²SCAN can choose the wrong magnetic order, or give one to a crystal that really has none."], "structure": {"cell": {"a": 3.421, "c": 17.287}, "sites": [["Gd", "2a", 0, 0, 0], ["Zn", "2c", "1/3", "2/3", 0.25], ["Zn", "4f", "1/3", "2/3", 0.6336], ["N", "2d", "1/3", "2/3", 0.75], ["N", "4f", "1/3", "2/3", 0.082]], "relaxed_in": "r²SCAN", "starting_structure": "a calculated one, made by putting other elements into a structure from the Materials Project or the Crystallography Open Database and relaxing it with the learned potential PET-OMat"}, "values": {"sites": {"Gd": {"isomer_shift_mm_per_s": 0.43, "quadrupole_coupling_mm_per_s": 0.05, "Vzz_1e21_V_per_m2": 0.118, "asymmetry": 0.11, "Vzz_axis": "at right angles to c"}}}, "ground_state": {"method": "r²SCAN", "program": "dft", "energy_above_hull_meV_per_atom": 0, "magnetic_order": "antiferromagnetic"}, "notes_on_the_results": {"notes": ["No hyperfine field is given, since in our tests at Eu and Gd its contact part was 3 to 8 times the whole measured field.", "The remaining notes are on the crystal's structure and ground state.", "At its size, the gap in r²SCAN is typically 20 to 40% too narrow, by our tests, and can be under half the real one."]}, "run_times": {"this_property": ["r²SCAN single point with electric field gradients (28 atoms, 216 k-points, spin-polarised): 97 s on 16 vCPUs (Intel Xeon)."]}}